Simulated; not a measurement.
{"formula": "In3VO7", "space_group": "Cmcm", "property": "band gap", "method": {"name": "HSE06, without phonons or spin–orbit coupling, but for the values that name the coupling", "program": "dft", "known_error": "In our tests on 25 oxides of early transition metals to which it gave 2 to 4 eV, HSE06 missed the measured gap, mostly an edge of absorption, by 0.4 eV on average, and was usually too wide."}, "notes": ["HSE06's band edges were sought on its k-mesh, at points where the ground state's bands lie at or near their edges, and where its own levels pointed to a narrower gap. So a place that symmetry doesn't fix is usually taken from those bands, and is only rough.", "Coordinates of k are in the reciprocal axes of the conventional cell."], "values": {"band_gap_eV": 2.66, "gap_type": "indirect", "valence_top_at": "near k = (0, 0, 0.42)", "conduction_bottom_at": "zone-boundary point k = (1, 0, 0)", "least_direct_gap_eV": 2.8, "least_direct_gap_at": "zone-boundary point k = (1, 0, 0)", "band_gap_with_spin_orbit_eV": 2.65}, "structure": {"cell": {"a": 10.263, "b": 7.384, "c": 6.953}, "sites": [["In", "4c", 0, 0.4403, 0.25], ["In", "8d", 0.25, 0.25, 0], ["V", "4c", 0, 0.9779, 0.25], ["O", "4a", 0, 0, 0], ["O", "8e", 0.3652, 0, 0], ["O", "8g", 0.1268, 0.1952, 0.25], ["O", "8g", 0.1326, 0.8257, 0.25]], "relaxed_in": "r²SCAN", "starting_structure": "a calculated one from the Alexandria database"}, "ground_state": {"method": "r²SCAN", "program": "dft", "energy_above_hull_meV_per_atom": 66, "band_gap_eV": 1.73, "magnetic_order": "none"}, "notes_on_the_results": {"notes": ["The gap with spin–orbit coupling is HSE06's, less the 0.01 eV that the coupling takes from the gap in r²SCAN on this structure."]}, "run_times": {"this_property": ["HSE06 single point with band energies (22 atoms, 48 k-points, bands at 2 k-points): 34 s on 16 vCPUs (AMD EPYC).", "r²SCAN+SOC single point with band energies (22 atoms, 36 k-points, with a search for the band edges over many further k-points): 17 s on 16 vCPUs (AMD EPYC).", "Together these used 14 vCPU-minutes.", "Of these, the runs added for a study of the band edges with spin–orbit coupling (methods run: r²SCAN+SOC) used 4.5 vCPU-minutes.", "A calculation may also rest on runs that weren't added for it."]}}